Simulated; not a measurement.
{"formula": "Cu2ZnGeSe4", "space_group": "I-42m", "property": "point defect", "of": {"defect": "Ge on Zn's site"}, "method": {"name": "HSE06 supercell at one k-point, with the atoms relaxed from where r²SCAN left them after a search in PBEsol, and corrected for its size, with r²SCAN's changes of energy in a larger supercell of 128 atoms", "program": "VASP 6.6.1, with our DFT code for the band gap and the permittivities, our DFT code for the step to the valence-band top and the gap's change on relaxing, and pydefect 0.10.1 for the correction", "known_error": "This sort of defect wasn't checked systematically, but donors' levels deeper than 0.1 eV were 0.3 eV from measured ones on average, and anion vacancies' 0.5 eV; those tests had no larger supercell, no relaxation in the hybrid and no host whose gap r²SCAN closes. Any check of this hybrid's levels against measurement, here or in the notes, used r²SCAN's step from the supercell's highest filled level to the valence-band top. None was repeated with the hybrid's own step, which is used here. That step is calculated in our DFT code, and is taken to be the same in VASP."}, "notes": ["Charges from +2 to 0 were calculated, in a supercell of 48 atoms whose images lie 10.4 Å apart. There, at one mean-value k-point, away from Γ, VASP relaxed eight defect structures with PBEsol, and then, with r²SCAN, the best at each charge that the defect held. A relaxation stops, often at its first step in the second functional, once it is predicted to gain under 4 meV more in the first or 8 meV in the second, and that gain is counted. One that runs out of steps may have up to 50 meV left. The size correction (after Kumagai and Oba) uses a static permittivity of 12.8 to 13.3 by axis, from our DFT code's perturbation theory with r²SCAN. That functional gives this crystal a direct gap of only 0.09 eV, so the permittivity is a rough one, from a coarse k-mesh that avoids the points of high symmetry.", "Only the nearest neighbours are listed, so longer bonds may be left out.", "The remaining notes are on the crystal's structure and ground state.", "Another structure of this formula, one from our own calculations in space group I-4, lies 5 meV per atom below the crystal.", "r²SCAN puts Cu's and Ag's filled d levels too high, so such a compound's gap is typically 0.6 to 1.1 eV too narrow, and can close."], "caution": "Some of these results are doubtful; see the notes after them.", "values": {"host_band_gap_eV": 0.92, "stable_charges": [2, 1, 0], "further_charges_may_be_stable": true, "transition_levels": [{"charges": "+2/+1", "above_valence_band_eV": 0.14, "below_conduction_band_eV": 0.79}, {"charges": "+1/0", "above_valence_band_eV": 0.3, "below_conduction_band_eV": 0.62}], "capture_of_a_carrier": {"charge_before": 1, "captures": "electron", "zero_phonon_line_eV": 0.62, "relaxation_energy_eV": 0.3, "mean_phonon_energy_meV": 22, "huang_rhys_factor": 13.6, "classical_barrier_to_nonradiative_capture_eV": 0.09, "emission_peak_if_radiative_eV": 0.32, "emission_width_at_300_K_eV": 0.3}}, "structure": {"cell": {"a": 5.58, "c": 11.187}, "sites": [["Cu", "4d", 0, 0.5, 0.25], ["Zn", "2a", 0, 0, 0], ["Ge", "2b", 0, 0, 0.5], ["Se", "8i", 0.2451, 0.2451, 0.3709]], "relaxed_in": "r²SCAN", "starting_structure": "a calculated one from the Materials Project"}, "ground_state": {"method": "r²SCAN", "program": "our DFT code", "energy_above_hull_meV_per_atom": 8, "magnetic_order": "none"}, "notes_on_the_results": {"notes": ["VASP then relaxed the perfect cell and three of the defect's structures in HSE06, on the same lattice. The perfect cell's atoms moved by up to 0.04 Å, which gained 0.13 eV, and the defect's structures were given the same moves beforehand. The valence-band top is the perfect cell's highest level, moved by HSE06's own step from its k-point to the true top. The gap of 0.92 eV is HSE06's by our DFT code on r²SCAN's structure, plus the 0.12 eV by which relaxing widened it in the crystal's own cell. The step from the perfect cell's highest filled level to the valence-band top is 0.37 eV, by two HSE06 runs in our DFT code: the relaxed perfect supercell at its one k-point, and the crystal's own cell on a k-mesh, with its atoms given that part of the supercell's moves which keeps the crystal's symmetry. Having only one k-point shifts that level, usually downwards through the exact exchange, and counting the step from it cancels that error.", "With r²SCAN, VASP also relaxed the states that are stable or nearly so in a larger supercell, of 128 atoms whose images lie 15.8 Å apart, and corrected them likewise. That changed their energies by +0.01 eV at +2, 0.00 eV at +1 and −0.03 eV at 0. HSE06 wasn't run in that cell, and its energies at those charges are given the same changes.", "As the Fermi level rises through the gap, the defect's charge goes from +2 to +1, then 0. (+2/+1) lies 0.14 eV above the valence-band top and 0.79 eV below the conduction-band bottom. (+1/0) lies 0.30 eV above the valence-band top and 0.62 eV below the conduction-band bottom. No negative state was found to be stable in the gap.", "Counting from the valence-band top, the study from r²SCAN's energies, in HSE06's gap of 0.80 eV on r²SCAN's structure, has (+2/+1) at 0.20 eV; (+1/0) at 0.43 eV.", "At a charge of +2, it has 4 Se at 2.43 Å, where Zn had 4 Se at 2.48 Å. At a charge of +1, with one unpaired electron and 70% of the atoms' spin on one Ge and four Se, it has 4 Se at 2.55 Å, where Zn had 4 Se at 2.48 Å. At a charge of 0, it has 4 Se at 2.66 Å, where Zn had 4 Se at 2.48 Å.", "The defect's own relaxation in HSE06 gained 0.04 eV at +2, 0.02 eV at +1 and 0.01 eV at 0.", "At a charge of +1 the defect can capture an electron from the conduction-band bottom, which frees 0.62 eV. The atoms then move, by 3.2 amu^½ Å in mass-weighted distance, and give 0.30 eV to phonons, so the emission peaks at 0.32 eV. Of that relaxation, 0.03 eV is the correction for the cell's size, mostly for the ions' polarisation beyond it. The motion and its forces are only those within the cell. By the forces that set off that motion, the phonons' mean energy is 22 meV, and so the Huang–Rhys factor is 14. That makes the band 0.19 eV wide at half its height in the cold, and 0.30 eV at 300 K. The two states' parabolas cross 0.09 eV up, which is the classical barrier to capture without light. Any error in HSE06's gap passes into these energies. Stiff modes rule the phonons' mean energy, so the Huang–Rhys factor is a lower bound. In our one test, HSE06 put the emission of C in GaN 0.6 eV too low.", "No run was made at a negative charge, since the search stops where PBEsol shows no level of the defect's own for more electrons, so such a state isn't ruled out. That near the valence-band top, and at so high a charge, (+2/+1) may not lie in the gap at all, given the error of the correction for the cell's size. Not every starting structure settled in the search for a distortion that traps an electron at a charge of +2, so a lower state at a charge of +1 may have been missed.", "The charge +1 is stable by only 0.08 eV, which is within this method's error, so it may not be stable at all."]}, "run_times": {"this_property": ["Our DFT code, r²SCAN single point (8 atoms, 75 k-points): 7 s on 4 vCPUs (AMD EPYC).", "Our DFT code, HSE06 single point with band energies, 2 runs (8 atoms, 5×5×5 k-mesh): 74 s (bands at 2 k-points) and 80 s (bands at 3 k-points) on 16 vCPUs (AMD EPYC).", "Our DFT code, HSE06 single point (8 atoms, 5×5×5 k-mesh): 39 s on 16 vCPUs (AMD EPYC).", "Our DFT code, r²SCAN single point with band energies (8 atoms, 147 k-points, bands at 4 k-points): 9 s on 4 vCPUs (AMD EPYC).", "Our DFT code, r²SCAN DFPT permittivity and Born charges with their ground state (8 atoms, 75 k-points): 11 min on 4 vCPUs (AMD EPYC).", "Our DFT code, r²SCAN DFPT Γ-point phonons with their ground state (8 atoms, 75 k-points): 12 min on 16 vCPUs (AMD EPYC).", "pydefect, finite-size charge corrections, 11 runs: 2 to 3 s each on 4 vCPUs (AMD EPYC), summing to 25 s.", "Our DFT code, HSE06 single point of the perfect supercell for the step to the valence-band top (48 atoms, 1 k-point): 35 s on 16 vCPUs (Intel Xeon).", "Our DFT code, HSE06 single point with band edges, on the relaxed atoms, for the step to the valence-band top (8 atoms, 125 k-points): 43 s on 16 vCPUs (Intel Xeon).", "Our DFT code, HSE06 single point with band edges for the step to the valence-band top (8 atoms, 125 k-points): 14 s on 16 vCPUs (Intel Xeon).", "Its runs, timed or not, include those on the perfect crystal, and the semilocal search for the defect's structures."]}}